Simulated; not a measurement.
{"formula": "TlBrO4", "space_group": "Pnma", "property": "spin–orbit splittings at the band edges", "method": {"name": "r²SCAN with spin–orbit coupling", "program": "dft", "known_error": "In our tests on 11 semiconductors with no atom heavier than tellurium, r²SCAN's split-off energies were typically 5% under the measured ones (in Carrier and Wei, arXiv:cond-mat/0403409), while its gaps are usually too narrow, and its spin splittings have had only one test against measurement (Sakano et al., arXiv:1205.3005)."}, "notes": ["The bands, and so the gap, were made self-consistent with spin–orbit coupling, with no atom moved.", "The crystal has an inversion, which with time reversal keeps every level twofold, so no band's spins are split.", "Coordinates of k are in the reciprocal axes of the conventional cell.", "The remaining notes are on the crystal's structure and ground state.", "The gap in r²SCAN is typically 20 to 30% too narrow, by our tests."], "structure": {"cell": {"a": 9.224, "b": 6.049, "c": 7.655}, "sites": [["Tl", "4c", 0.1764, 0.25, 0.1662], ["Br", "4c", 0.0744, 0.25, 0.6842], ["O", "4c", 0.2127, 0.25, 0.5528], ["O", "4c", 0.4239, 0.25, 0.925], ["O", "8d", 0.0823, 0.0318, 0.8089]], "relaxed_in": "r²SCAN", "starting_structure": "a calculated one from the Open Quantum Materials Database"}, "values": {"r²SCAN_gap_without_the_coupling_eV": 3.8, "r²SCAN_gap_with_the_coupling_eV": 3.76, "valence_top_at": "Γ", "conduction_bottom_at": "near k = (0.33, 0, 0)", "valence_spin_splitting_meV": 0, "valence_spin_splitting_coefficient_α_eV_Å": 0, "conduction_spin_splitting_meV": 0, "conduction_spin_splitting_coefficient_α_eV_Å": 0}, "ground_state": {"method": "r²SCAN", "program": "dft", "energy_above_hull_meV_per_atom": 342, "magnetic_order": "none"}, "notes_on_the_results": {"notes": ["Without the coupling, neither edge is a threefold level that lies clear of the other bands, so no split-off energy is given."]}, "run_times": {"this_property": ["r²SCAN+SOC single point with band energies (24 atoms, 24 k-points, with a search for the band edges over many further k-points): 21 s on 16 vCPUs (AMD EPYC)."]}}